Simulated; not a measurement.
{"formula": "Ba3GeO4", "space_group": "Pmn2_1", "property": "Bader charges", "method": {"name": "r²SCAN, with Bader's analysis of the density", "program": "our DFT code", "known_error": "In our tests on over 100 crystals, our DFT code's and VASP's mean charges of an element differed by 0.01 e in the median, and by about 0.3 e at most, in perchlorates, where our DFT code's match a calculation with all the electrons."}, "notes": ["Sites are numbered by element in the order of the structure's list, and are given only where an element's atoms differ by 0.05 e or more.", "A Bader charge is not an oxidation state: in a salt it's usually smaller, and in an alloy it also counts how the atoms share the space.", "Our own script averages the atoms' charges, and gives any maximum of the density on a bond between two like atoms of a non-metal or metalloid to those atoms.", "The remaining notes are on the crystal's structure and ground state.", "The gap in r²SCAN is typically 20 to 30% too narrow, by our tests."], "structure": {"cell": {"a": 11.171, "b": 5.403, "c": 5.411}, "sites": [["Ba", "2a", 0, 0.2522, 0], ["Ba", "4b", 0.2497, 0.2504, 0.5035], ["Ge", "2a", 0, 0.7278, 0.5251], ["O", "2a", 0, 0.3963, 0.4919], ["O", "2a", 0, 0.7602, 0.8564], ["O", "4b", 0.2301, 0.2546, 0.0121]], "relaxed_in": "r²SCAN", "starting_structure": "a calculated one from the Alexandria database"}, "values": {"mean_charges_e": {"Ba": 1.52, "Ge": 1.08, "O": -1.41}, "charges_of_unlike_sites_e": {"O1": -1.38, "O2": -1.38, "O3": -1.45}, "mean_basin_volumes_Å3": {"Ba": 24.9, "Ge": 21.9, "O": 16.7}}, "ground_state": {"method": "r²SCAN", "program": "our DFT code", "energy_above_hull_meV_per_atom": 127, "magnetic_order": "none"}, "run_times": {"this_property": ["Our DFT code, r²SCAN single point with Bader charges (16 atoms, 144 k-points): 33 s on 4 vCPUs (AMD EPYC)."]}}